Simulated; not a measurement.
{"title": "A matched pair for the selective deposition of HfO₂: HfCl₄, with SiMe₃(NMe₂) as the inhibitor, on H-terminated Si(110) and on SiO₂", "precursor": "HfCl₄ [hafnium tetrachloride]", "inhibitor": "SiMe₃(NMe₂) [(dimethylamino)trimethylsilane]", "co-reactant": "H₂O [water]", "series": ["Selective deposition: HfCl₄ [hafnium tetrachloride], after SiMe₃(NMe₂) [(dimethylamino)trimethylsilane], on two surfaces. The first is each member in turn, and the second is amorphous SiO₂ with 4.1 OH per nm²"], "method": "Plane-wave PAW DFT, on periodic slabs. Learned potentials quenched any glass and proposed the poses and paths, and r²SCAN+rVV10 refined the lowest, so it gives the structures, bond lengths and charges. The other functionals' energies are single points on those structures, with hybrids only where the slab has a gap. A lower pose or path may exist, and only a few sorts of first reaction were searched. On a layer those were up to three sorts at what is left of the surface, and one attack on the inhibitor.", "known_errors": "Such calculations failed our test of whether they predict a measured selectivity. A kinetic rule, which we fixed beforehand, turned their energies into a call of growth on one surface, on the other, or with no selectivity. It was right for 22 of 50 published cases (44%), where always saying “no selectivity” is right for 25. Of the 25 selective cases it got 6 and had 3 backwards, and it called 9 of the other 25 selective. Where all the functionals agreed it was right for 19 of 38. On 24 further cases it got 11, as does that same guess. This tests the slabs, the energies and that rule together, and says nothing of any one energy's accuracy. The simpler comparisons of rates that are given here weren't tested themselves, and neither they nor the methods' agreement should be read as a forecast of whether or where a film grows. Each surface is one small, ideal patch, which is taken to stay as it is. A rate is that of the most reactive site that was found, however scarce, so a face with few such sites can seem as reactive as one with many. Steps, grain boundaries, dirt, later reactions, the precursor's decomposition in the gas and the growth of nuclei are left out, so a ratio of first steps' rates isn't a film's selectivity. This method's transition states missed our check against measurements: r²SCAN+rVV10 put 18 of 19, mostly of small molecules on silicon and metals, lower against the gas than experiments do, and was off by 0.38 eV on average (76% of their mean size, or 3.7 decades in a rate at 250 °C), and rev-vdW-DF2 by 0.30 eV (59%). A second check judged r²SCAN+rVV10's mean errors by pass marks that we fixed beforehand. Its measurements are mostly of small molecules, and its desorptions mostly of weakly bound ones, near 200 K. The 55 free-energy barriers to desorption from metals were 22% off, mostly too high, which passes, but is no better than guessing one value for all (rev-vdW-DF2 was 30% off, mostly too low, and misses). Without Au and Ag r²SCAN+rVV10's error is 32%, which would miss. The 31 on bare oxides and graphite were 18% off, which passes (rev-vdW-DF2 was 29% off, and misses). The 20 prefactors of desorption were 1.5 decades off, mostly too high, which only just passes, but is no better than guessing one value for all. The 16 free-energy barriers to a first reaction on metals were 26% off, mostly too low, which misses (rev-vdW-DF2 was 26% off, mostly too low, and misses). The 14 free-energy barriers to a layer's decomposition on metals were 51% off, mostly too high, which misses, and is no better than guessing one value for all (rev-vdW-DF2 was 50% off, and misses). The worst was four times too high, in a perfect layer that left its fragments no free site, and 3 more layers gave no value. The 10 chances that a precursor reacts at a collision were 4.2 decades off, too high in 8, which misses, and is no better than guessing one value for all (rev-vdW-DF2 was 4.0 decades off, too high in 8, and misses). About half of those references are our estimates from the dose that saturates a face, whereas the calculation is for its best site. The 12 chances that H₂ or CH₄ reacts at a collision with a metal were 1.6 decades off, too high in 12, which passes (rev-vdW-DF2 was 1.0 decades off, too high in 10, and passes). The 43 full layers' densities were 27% off, which misses. On metals the outcome was right for 42 of 43 molecules that react on heating, and 18 of 27 that leave whole, which misses. Another 5 of its slowest cases hadn't ended. No rate was checked for a precursor of Mo, Ru or Hf, on a native oxide, or for any precursor on a layer. The SiO₂ slab isn't in its lowest form. The values here count from the slab as it was prepared, unless they say otherwise.", "definitions": "Energies are electronic ones, in eV, with no zero-point term. A binding energy, a top and a reaction energy count from the surface and the molecule apart, and are negative where they lie lower. A reaction's top is its highest saddle, or what stands in for one, and its products may lie higher still. Its barrier is that top above the whole molecule's bound state, as it's given. No barrier was searched between that state and the gas or a path's start, so the desorption barrier is taken as the binding's size. A reaction's values are those of the site where its path was followed, and its product may lie lower at another. A table of the fastest reaction's rates takes each method's own fastest at each temperature. But on a layer each reaction's way in from the gas was followed too, and gives the top where it's the harder step. A layer's loss counts from the intact layer, with any co-reactant apart. It's that of one of the better-held molecules, so a weaker one may go sooner, and the last ones later. A method that has no value for it is given r²SCAN+rVV10's in the fates. Those and the uptakes are a freshly dosed layer's, before any co-reactant. A star marks what is bound to the surface, and ·H a molecule or ligand that has taken up a hydrogen.", "rates": {"about": "Rates are by transition-state theory, from each named method's energies on r²SCAN+rVV10's structures, with a value for each temperature. The spread is the range of the methods' logarithms. rev-vdW-DF2 and optB88-vdW are close kin, so their agreement shows little. Gases are ideal, with their translation, rigid rotation, symmetry number and spin. Calculated vibrations are r²SCAN+rVV10's harmonic ones, of the whole molecule and of the surface's light atoms that it engages. A small imaginary one counts as real, and any under 50 cm⁻¹ is raised to that. Vibrations from the clean face are r²SCAN+rVV10's harmonic ones for the same sort of state without the inhibitor, so they leave out any entropy that crowding takes. Estimated vibrations come from a rule of ours, which turns a gas's rigid motions into soft vibrations and is fitted to calculated ones, so their prefactors are only typical ones. On 919 calculated states, most of them outside that fit, it misses the free energy's thermal part by 12% on average (about 13-fold in a rate at 280 °C), and by far more with bulky ligands, so it's shifted to match a like calculated state where there is one. Every site is taken to cover 0.2 nm², to match the calculated one, to ignore its neighbours and to trap each molecule that strikes it while it's empty. Desorption follows from that by detailed balance. “At once” marks a constant over kT/h, about 10¹³ s⁻¹, where this theory fails and no spread is given. A reaction's rate is how fast an unreacted site is converted for good, if that were its only reaction. A product can fall back until its by-product leaves, or until a further step uses it up, which is assumed to take a second. Only the time that a site spends unreacted is counted, so a rate can exceed that step's. A layer's group that leaves as a molecule counts as lost only once it's in the gas. The rate includes the wait for a molecule, so it can't exceed the collisions, and methods that all reach that limit may still differ on the barrier. Tunnelling, other conformers and a weakly bound molecule's free gliding are left out, so the spread isn't the whole error. These are single steps on an ideal face, and not rates of growth.", "celsius": [150, 250, 350], "pressures_Pa": {"precursor": 10, "inhibitor": 100, "co-reactant": 100}}, "surfaces": {"H-terminated Si(110)": {"is": "Si(110), with one H on each top Si atom", "slab's_band_edges_from_the_vacuum_eV": {"r²SCAN+rVV10": {"highest_filled": -5.3, "lowest_empty": -3.23}, "HSE06-D3(BJ)": {"highest_filled": -5.52, "lowest_empty": -3.02}}}, "SiO₂": {"is": "amorphous SiO₂ with 4.1 OH per nm²", "note": "This is one patch of 1.5 nm² of one glass, whose sites differ from each other and from other patches'. It has strained small rings, and hollows about 5 Å deep.", "slab's_band_edges_from_the_vacuum_eV": {"r²SCAN+rVV10": {"highest_filled": -8.15, "lowest_empty": -1.93}, "HSE06-D3(BJ)": {"highest_filled": -9.09, "lowest_empty": -1.75}}}}, "precursor_on_the_clean_surfaces": {"H-terminated Si(110)": {"cell": "1.25 nm², 84 atoms before the gas, 2×2 k-points and 510 eV", "whole_molecule": {"held_by": "no bond or hydrogen bond, going by distances", "shortest_distances_Å": {"its Hf to the face's H": 3.06}, "binding_energy_eV": {"r²SCAN+rVV10": -0.37, "rev-vdW-DF2": -0.36, "optB88-vdW": -0.5, "HSE06-D3(BJ)": -0.53, "ωB97M-V": -0.46, "spread": "0.17 eV (46%)"}, "vibrations": "calculated", "desorption": {"log10_rate_constant_per_second": {"r²SCAN+rVV10": ["at once", "at once", "at once"], "rev-vdW-DF2": ["at once", "at once", "at once"], "optB88-vdW": [11.5, 13.0], "HSE06-D3(BJ)": [11.1, 12.1, 12.7], "ωB97M-V": [12.0, 12.8, "at once"]}}}, "fastest_reaction_by_r²SCAN+rVV10_at_250_C": {"equation": "Si–H* + HfCl₄ → Si–Cl* + HfHCl₃", "sort": "a swap of its Cl for the hydrogen of the face's Si–H", "lengths_at_its_top_Å": {"Si–H, parting": 1.64, "Si–Cl, forming": 2.59, "Hf–H, forming": 1.92}, "barrier_eV": {"r²SCAN+rVV10": 1.38, "rev-vdW-DF2": 1.33, "optB88-vdW": 1.36, "HSE06-D3(BJ)": 1.3, "ωB97M-V": 1.5, "spread": "0.20 eV (14%)"}, "top_eV": {"r²SCAN+rVV10": 1.01, "rev-vdW-DF2": 0.97, "optB88-vdW": 0.87, "HSE06-D3(BJ)": 0.77, "ωB97M-V": 1.04, "spread": "0.27 eV (27%)"}, "reaction_energy_with_the_by_product_in_the_gas_eV": {"r²SCAN+rVV10": 1.21, "rev-vdW-DF2": 1.13, "optB88-vdW": 1.12, "HSE06-D3(BJ)": 1.1, "ωB97M-V": 1.08, "spread": "0.13 eV (11%)"}, "desorption_barrier_of_the_by_product_eV": {"r²SCAN+rVV10": 0.47, "rev-vdW-DF2": 0.41, "optB88-vdW": 0.53, "HSE06-D3(BJ)": 0.59, "ωB97M-V": 0.52, "spread": "0.18 eV (38%)"}, "vibrations": "calculated", "log10_prefactor_per_second_at_250_C": 11.9}, "log10_rate_of_the_fastest_reaction_per_site_per_second": {"r²SCAN+rVV10": [-13.3, -10.8, -9.1], "rev-vdW-DF2": [-12.8, -10.4, -8.8], "optB88-vdW": [-11.6, -8.0], "HSE06-D3(BJ)": [-10.5, -8.5, -7.2], "ωB97M-V": [-13.6, -11.1, -9.3]}, "other_reactions": [{"equation": "Si–H* + HfCl₄ → Si–HfCl₃* + HCl", "r²SCAN+rVV10": {"top_eV": 1.73, "reaction_energy_with_the_by_product_in_the_gas_eV": 1.62}}]}, "SiO₂": {"cell": "1.45 nm², 101 atoms before the gas, 1×1 k-points and 540 eV", "whole_molecule": {"held_by": "2 bonds between its Hf and the face's O and 2 hydrogen bonds between its Cl and the face's H", "shortest_distances_Å": {"its Hf to the face's O": 2.32, "its Cl to the face's H": 2.36}, "its_most_stretched_bond": "Hf–Cl, by 6%", "bader_charge_of_the_bound_molecule_e": -0.04, "binding_energy_eV": {"r²SCAN+rVV10": -1.32, "rev-vdW-DF2": -1.03, "optB88-vdW": -1.28, "HSE06-D3(BJ)": -1.36, "ωB97M-V": -1.44, "spread": "0.41 eV (31%)"}, "vibrations": "calculated", "desorption": {"log10_prefactor_per_second_at_250_C": 17.4, "log10_rate_constant_per_second": {"r²SCAN+rVV10": [3.0, 5.7, 7.6], "rev-vdW-DF2": [6.4, 8.5], "optB88-vdW": [3.5, 6.2, 8.0], "HSE06-D3(BJ)": [2.5, 5.4, 7.3], "ωB97M-V": [1.6, 4.6, 6.7]}}}, "fastest_reaction_by_r²SCAN+rVV10_at_250_C": {"equation": "O–H* + HfCl₄ → O–HfCl₃* + HCl", "sort": "exchange of its Cl with the face's O–H", "lengths_at_its_top_Å": {"O–H, parting": 1.39, "H–Cl, forming": 1.43, "Hf–O, forming": 2.1}, "barrier_eV": {"r²SCAN+rVV10": 0.59, "rev-vdW-DF2": 0.57, "optB88-vdW": 0.59, "HSE06-D3(BJ)": 0.63, "ωB97M-V": 0.72, "spread": "0.15 eV (25%)"}, "top_eV": {"r²SCAN+rVV10": -0.73, "rev-vdW-DF2": -0.47, "optB88-vdW": -0.69, "HSE06-D3(BJ)": -0.73, "ωB97M-V": -0.72, "spread": "0.26 eV (36%)"}, "reaction_energy_with_the_by_product_in_the_gas_eV": {"r²SCAN+rVV10": -0.56, "rev-vdW-DF2": -0.43, "optB88-vdW": -0.59, "HSE06-D3(BJ)": -0.66, "ωB97M-V": -0.67, "spread": "0.24 eV (43%)"}, "desorption_barrier_of_the_by_product_eV": {"r²SCAN+rVV10": 0.5, "rev-vdW-DF2": 0.4, "optB88-vdW": 0.49, "HSE06-D3(BJ)": 0.43, "ωB97M-V": 0.49, "spread": "0.10 eV (20%)"}, "vibrations": "calculated", "log10_prefactor_per_second_at_250_C": 12.5}, "log10_rate_of_the_fastest_reaction_per_site_per_second": {"r²SCAN+rVV10": [4.2, 4.1, 4.0], "rev-vdW-DF2": [4.1, 3.7, 3.1], "optB88-vdW": [4.2, 4.1, 4.0], "HSE06-D3(BJ)": [4.2, 4.1, 4.0], "ωB97M-V": [4.1, 4.1, 4.0], "spread": [0.1, 0.4, 0.9]}}}, "inhibitor_on_the_clean_surfaces": {"H-terminated Si(110)": {"cell": "1.25 nm², 84 atoms before the gas, 2×2 k-points and 510 eV", "whole_molecule": {"held_by": "no bond or hydrogen bond, going by distances", "shortest_distances_Å": {"its H to the face's H": 2.29}, "binding_energy_eV": {"r²SCAN+rVV10": -0.42, "rev-vdW-DF2": -0.44, "optB88-vdW": -0.6, "HSE06-D3(BJ)": -0.53, "ωB97M-V": -0.53, "spread": "0.18 eV (43%)"}, "vibrations": "calculated", "desorption": {"log10_rate_constant_per_second": {"r²SCAN+rVV10": ["at once", "at once", "at once"], "rev-vdW-DF2": [12.8, "at once", "at once"], "optB88-vdW": [10.9, 12.0, 12.8], "HSE06-D3(BJ)": [11.7, 12.7, "at once"], "ωB97M-V": [11.8, 12.8, "at once"]}}}, "fastest_reaction_by_r²SCAN+rVV10_at_250_C": {"equation": "Si–H* + SiMe₃(NMe₂) → Si–SiMe₃* + HNMe₂", "doubts": ["Some of these results are doubtful; see the notes after them."], "sort": "exchange of its NMe₂ with the face's Si–H", "lengths_at_its_top_Å": {"Si–H, parting": 2.86, "H–N, forming": 1.02, "Si–Si, forming": 2.67}, "barrier_eV": {"r²SCAN+rVV10": 1.63, "rev-vdW-DF2": 1.57, "optB88-vdW": 1.65, "HSE06-D3(BJ)": 1.56, "ωB97M-V": 1.76, "spread": "0.20 eV (12%)"}, "top_eV": {"r²SCAN+rVV10": 1.21, "rev-vdW-DF2": 1.13, "optB88-vdW": 1.05, "HSE06-D3(BJ)": 1.04, "ωB97M-V": 1.24, "spread": "0.20 eV (17%)"}, "reaction_energy_with_the_by_product_in_the_gas_eV": {"r²SCAN+rVV10": 0.37, "rev-vdW-DF2": 0.32, "optB88-vdW": 0.29, "HSE06-D3(BJ)": 0.13, "ωB97M-V": 0.37, "spread": "0.24 eV (65%)"}, "desorption_barrier_of_the_by_product_eV": {"r²SCAN+rVV10": 0.33, "rev-vdW-DF2": 0.32, "optB88-vdW": 0.43, "HSE06-D3(BJ)": 0.35, "ωB97M-V": 0.36, "spread": "0.11 eV (33%)"}, "vibrations": "calculated", "log10_prefactor_per_second_at_250_C": 10.1, "notes_on_the_results": {"doubts": ["A stretch of its way has no located saddle, and a higher one may lie there.", "One of its bonds parts where no saddle was located, so its saddle is that of another stage."]}}, "log10_rate_of_the_fastest_reaction_per_site_per_second": {"r²SCAN+rVV10": [-18.8, -15.5, -13.3], "rev-vdW-DF2": [-17.9, -14.8, -12.7], "optB88-vdW": [-16.9, -14.0, -12.0], "HSE06-D3(BJ)": [-16.8, -13.9, -11.9], "ωB97M-V": [-19.1, -15.8, -13.5], "spread": [2.3, 1.9, 1.6]}, "other_reactions": [{"equation": "Si–H* + SiMe₃(NMe₂) → Si–NMe₂* + SiHMe₃", "r²SCAN+rVV10": {"top_eV": 1.85, "reaction_energy_with_the_by_product_in_the_gas_eV": 0.24}}]}, "SiO₂": {"cell": "1.45 nm², 101 atoms before the gas, 1×1 k-points and 540 eV", "whole_molecule": {"held_by": "1 hydrogen bond between its N and the face's H", "shortest_distances_Å": {"its N to the face's H": 1.61}, "its_most_stretched_bond": "Si–N, by 3%", "bader_charge_of_the_bound_molecule_e": 0.12, "binding_energy_eV": {"r²SCAN+rVV10": -1.08, "rev-vdW-DF2": -1.06, "optB88-vdW": -1.3, "HSE06-D3(BJ)": -1.18, "ωB97M-V": -1.06, "spread": "0.24 eV (22%)"}, "vibrations": "calculated", "desorption": {"log10_prefactor_per_second_at_250_C": 18.4, "log10_rate_constant_per_second": {"r²SCAN+rVV10": [6.5, 8.8, 10.3], "rev-vdW-DF2": [9.0, 10.5], "optB88-vdW": [4.0, 6.7, 8.6], "HSE06-D3(BJ)": [5.4, 9.6], "ωB97M-V": [6.9, 9.1, 10.6]}}}, "fastest_reaction_by_r²SCAN+rVV10_at_250_C": {"equation": "O–H* + SiMe₃(NMe₂) → O–SiMe₃* + HNMe₂", "doubts": ["Some of these results are doubtful; see the notes after them."], "sort": "exchange of its NMe₂ with the face's O–H", "lengths_at_its_top_Å": {"O–H, parting": 2.16, "H–N, forming": 1.02, "Si–O, forming": 1.93}, "barrier_eV": {"r²SCAN+rVV10": 0.45, "rev-vdW-DF2": 0.48, "optB88-vdW": 0.43, "HSE06-D3(BJ)": 0.54, "ωB97M-V": 0.38, "spread": "0.16 eV (36%)"}, "top_eV": {"r²SCAN+rVV10": -0.64, "rev-vdW-DF2": -0.59, "optB88-vdW": -0.87, "HSE06-D3(BJ)": -0.64, "ωB97M-V": -0.68, "spread": "0.28 eV (44%)"}, "reaction_energy_with_the_by_product_in_the_gas_eV": {"r²SCAN+rVV10": -0.99, "rev-vdW-DF2": -0.92, "optB88-vdW": -1.02, "HSE06-D3(BJ)": -1.01, "ωB97M-V": -1.0, "spread": "0.10 eV (10%)"}, "desorption_barrier_of_the_by_product_eV": {"r²SCAN+rVV10": 0.51, "rev-vdW-DF2": 0.47, "optB88-vdW": 0.66, "HSE06-D3(BJ)": 0.54, "ωB97M-V": 0.54, "spread": "0.19 eV (37%)"}, "vibrations": "calculated", "log10_prefactor_per_second_at_250_C": 12.1, "notes_on_the_results": {"doubts": ["An approximate top stands in for its transition state, so its rate is rough.", "Its top is a saddle that a separate search of ours found, and wasn't converged again here."]}}, "log10_rate_of_the_fastest_reaction_per_site_per_second": {"r²SCAN+rVV10": [4.4, 3.3, 2.6], "rev-vdW-DF2": [2.8, 2.2], "optB88-vdW": [5.2, 5.1, 4.4], "HSE06-D3(BJ)": [4.1, 3.3, 2.6], "ωB97M-V": [4.8, 3.7]}}}, "inhibitor_layers": {"H-terminated Si(110)": {"no_layer": "No layer was built, since by r²SCAN+rVV10 the whole molecule leaves within a second even at 100 °C, and no reaction that was found would leave a lasting product within an hour at 1 kPa and up to 400 °C."}, "SiO₂": {"form": "a layer of SiC₃H₉ from SiMe₃(NMe₂), held by Si–O bonds, in place of some of the face's H (SiMe₃(NMe₂) + H* → SiC₃H₉* + C₂H₇N)", "molecules_in_the_cell": 4, "molecules_per_nm2": 2.8, "height_Å": 3.1, "bonds_to_the_face": {"Si–O": {"for_each_molecule": 1.0, "mean_Å": 1.67}}, "share_of_the_face_hidden_from_above": 0.79, "widest_opening_from_above_Å": 3.2, "widest_opening_with_one_missing_Å": 5.1, "face's_protons_left_in_the_cell": {"O–H": 2}, "energy_of_adding_the_first_eV": {"r²SCAN+rVV10": -1.06, "rev-vdW-DF2": -0.97, "optB88-vdW": -1.11, "HSE06-D3(BJ)": -1.12, "ωB97M-V": -1.06, "spread": "0.15 eV (14%)"}, "loss_by_heat": {"equation": "C₃H₉OSi* + H* → C₃H₁₀OSi", "doubts": ["Some of these results are doubtful; see the notes after them."], "top_eV": {"r²SCAN+rVV10": 1.49, "rev-vdW-DF2": 1.39, "optB88-vdW": 1.46, "HSE06-D3(BJ)": 1.59, "ωB97M-V": 1.52, "spread": "0.20 eV (13%)"}, "reaction_energy_with_the_by_product_in_the_gas_eV": {"r²SCAN+rVV10": 2.16, "rev-vdW-DF2": 1.95, "optB88-vdW": 2.21, "HSE06-D3(BJ)": 2.31, "ωB97M-V": 2.17, "spread": "0.36 eV (17%)"}, "vibrations": "calculated and estimated", "log10_rate_per_molecule_per_second": {"r²SCAN+rVV10": [-5.6, -1.4, 1.1], "rev-vdW-DF2": [-3.7, -0.4, 1.9], "optB88-vdW": [-6.0, -1.5, 1.2], "HSE06-D3(BJ)": [-7.2, -2.5, 0.2], "ωB97M-V": [-5.7, -1.7, 0.8], "spread": [3.5, 2.1, 1.7]}, "notes_on_the_results": {"doubts": ["Its top has no imaginary vibration among the atoms that were moved, so it's very flat, or needs more of the face to move.", "A path with a saddle 0.28 eV lower was passed over, for its poorer product or its other stages.", "The step C₃H₉OSi* + H* → C₃H₁₀OSi uses up a cell's 2 remaining acidic H, so by itself it can take at most 2 of its 4 molecules, and only thins the layer.", "The layer is crowded, in that its weakest molecule gains 0.4 eV less than a lone one in r²SCAN+rVV10. Any one molecule's loss can relieve that, so a fast loss may only thin the layer."]}}, "loss_by_H₂O": {"equation": "C₃H₉Si* + H₂O → C₃H₁₀OSi + H*", "doubts": ["Some of these results are doubtful; see the notes after them."], "top_eV": {"rev-vdW-DF2": 1.15, "ωB97M-V": 1.22}, "reaction_energy_with_the_by_product_in_the_gas_eV": {"rev-vdW-DF2": 0.29, "optB88-vdW": 0.51, "HSE06-D3(BJ)": 0.46, "ωB97M-V": 0.45}, "vibrations": "calculated", "log10_rate_per_molecule_per_second": {"rev-vdW-DF2": [-12.5, -9.8], "HSE06-D3(BJ)": [-14.0, -11.0, -9.0], "ωB97M-V": [-13.4, -10.5, -8.6]}, "notes_on_the_results": {"doubts": ["The layer is crowded, in that its weakest molecule gains 0.4 eV less than a lone one in r²SCAN+rVV10. Any one molecule's loss can relieve that, so a fast loss may only thin the layer."]}}}}, "precursor_on_a_full_layer": {"SiO₂": {"note": "These take the layer as given, though r²SCAN+rVV10 doesn't show it to stay at 350 °C.", "cell": "1.45 nm², with 149 atoms in the slab and its layer, 1×1 k-points and a cutoff of 540 eV", "whole_molecule": {"held_by": "no bond or hydrogen bond, going by distances", "shortest_distances_Å": {"its Hf to an inhibitor's C": 2.93}, "height_of_its_Hf_above_the_undisturbed_layer's_highest_heavy_atom_Å": 0.3, "bader_charge_of_the_bound_molecule_e": -0.02, "binding_energy_eV": {"r²SCAN+rVV10": -0.53, "rev-vdW-DF2": -0.39, "optB88-vdW": -0.66, "HSE06-D3(BJ)": -0.67, "ωB97M-V": -0.62, "spread": "0.28 eV (53%)"}, "vibrations": "estimated", "desorption": {"log10_prefactor_per_second_at_250_C": 16.5, "log10_rate_constant_per_second": {"r²SCAN+rVV10": [11.5, 12.5, 13.1], "rev-vdW-DF2": ["at once", "at once", "at once"], "optB88-vdW": [10.0, 11.3, 12.1], "HSE06-D3(BJ)": [9.8, 11.1, 12.0], "ωB97M-V": [10.4, 11.6]}}}, "fastest_reaction_by_r²SCAN+rVV10_at_250_C": {"equation": "O–H* + HfCl₄ → O–HfCl₃* + HCl", "doubts": ["Some of these results are doubtful; see the notes after them."], "sort": "exchange of its Cl with the face's O–H", "lengths_at_its_top_Å": {"O–H, parting": 1.55, "H–Cl, forming": 1.36, "Hf–O, forming": 2.05}, "vibrations": "calculated and from the clean face and estimated", "log10_prefactor_per_second_at_250_C": 11.6, "notes_on_the_results": {"doubts": ["Its product is a lower form that another search met, perhaps at another place, and no path to that form was searched."]}}, "other_reactions": [{"equation": "O–[C₃H₉Si]* + HfCl₄ → O–HfCl₃* + [C₃H₉Si]Cl, where the inhibitor's group is in square brackets", "doubts": ["Some of these results are doubtful; see the notes after them."], "notes_on_the_results": {"doubts": ["Its saddle wasn't followed down to the reactants and the products.", "Its product is a lower form that another search met, perhaps at another place, and no path to that form was searched."]}}]}}, "precursor_on_a_layer_with_one_molecule_missing": {"SiO₂": {"note": "These take the layer as given, though r²SCAN+rVV10 doesn't show it to stay at 350 °C.", "cell": "1.45 nm², with 137 atoms in the slab and its layer, 1×1 k-points and a cutoff of 540 eV", "whole_molecule": {"held_by": "bonding of its Hf to the face's O", "shortest_distances_Å": {"its Hf to the face's O": 2.35}, "height_of_its_Hf_above_the_undisturbed_layer's_highest_heavy_atom_Å": -0.4, "bader_charge_of_the_bound_molecule_e": -0.06, "binding_energy_eV": {"r²SCAN+rVV10": -0.91, "rev-vdW-DF2": -0.67, "optB88-vdW": -0.95, "HSE06-D3(BJ)": -0.96, "ωB97M-V": -1.04, "spread": "0.37 eV (41%)"}, "vibrations": "estimated", "desorption": {"log10_prefactor_per_second_at_250_C": 17.4, "log10_rate_constant_per_second": {"r²SCAN+rVV10": [6.4, 8.5], "rev-vdW-DF2": [9.2, 10.8, 11.9], "optB88-vdW": [5.9, 8.1, 9.6], "HSE06-D3(BJ)": [5.8, 8.0], "ωB97M-V": [4.8, 7.2, 8.8]}}}, "fastest_reaction_by_r²SCAN+rVV10_at_250_C": {"equation": "O–H* + HfCl₄ → O–HfCl₃* + HCl", "sort": "exchange of its Cl with the face's O–H", "lengths_at_its_top_Å": {"O–H, parting": 1.37, "H–Cl, forming": 1.45, "Hf–O, forming": 2.12}, "barrier_eV": {"r²SCAN+rVV10": 0.69, "rev-vdW-DF2": 0.6, "optB88-vdW": 0.62, "HSE06-D3(BJ)": 0.71, "ωB97M-V": 0.82, "spread": "0.22 eV (32%)"}, "top_eV": {"r²SCAN+rVV10": -0.22, "rev-vdW-DF2": -0.07, "optB88-vdW": -0.33, "HSE06-D3(BJ)": -0.25, "ωB97M-V": -0.23, "spread": "0.26 eV (118%)"}, "desorption_barrier_of_the_by_product_eV": {"r²SCAN+rVV10": 0.49, "rev-vdW-DF2": 0.39, "optB88-vdW": 0.46, "HSE06-D3(BJ)": 0.42, "ωB97M-V": 0.45, "spread": "0.10 eV (20%)"}, "vibrations": "calculated and from the clean face and estimated", "log10_prefactor_per_second_at_250_C": 13.1}, "log10_rate_of_the_fastest_reaction_per_site_per_second": {"r²SCAN+rVV10": [2.7, 2.1, 1.7], "rev-vdW-DF2": [1.0, 0.7, 0.6], "optB88-vdW": [3.1, 2.6], "HSE06-D3(BJ)": [3.1, 2.5, 2.0], "ωB97M-V": [2.8, 2.2, 1.8]}, "other_reactions": [{"equation": "O–[C₃H₉Si]* + HfCl₄ → O–HfCl₃* + [C₃H₉Si]Cl, where the inhibitor's group is in square brackets", "r²SCAN+rVV10": {"top_eV": 0.65}}]}}, "comparison": {"about": "These are calculated steps on ideal slabs, and no forecast of whether or where a film grows, even where the methods agree. A rule that we built on such steps called 22 of 50 published cases of selective deposition rightly (44%), where always saying “no selectivity” gets 25. What follows comes from the same states as the rates above. The precursor's uptake is how often an empty site gains it for at least a second. Where the bound molecule stays that long, every collision is assumed to count, less any that a calculated saddle before that state turns back. Otherwise it's the collisions times the chance of its likeliest reaction that leaves its central atom there. It has a range where a product can fall back or carry that atom off, or where the whole molecule, if it ignored its neighbours, would fill most sites but leaves within a second, as the further step that uses that state up takes a second or no time. Where r²SCAN+rVV10 has a by-product leave within that second, its calculated exit is the further step, and gives no range. By our own criterion the inhibitor stays where a lone molecule takes the layer's form within 100 s at 100 Pa, and then can't return to the gas within a second. A form that loses an H to a metal, or an acidic one to a bare metallic nitride's N or a metal's adsorbed O (whose hop to the metal is assumed), stays instead unless it's over 0.2 eV uphill in free energy, with that H adsorbed or gone as H₂ at 0.1 Pa, and always where we lack the H's energy. The layer is then taken to be complete, unless heat removes one of its molecules, or takes one over the top of a scission on a metal (other than a β hydrogen's), within a second, which may only thin it, and the precursor then has no rate. Nor has it where a form that wouldn't last crosses such a top, or loses one of two fragments other than H, sooner than it returns to the gas. Otherwise, where no form stays the surface is taken to be clean, though a few molecules may still break there, and where only another form does, whose layer wasn't calculated, the precursor has no rate. A layer is full by our own cut-off on what a further molecule gains, and a missing molecule's site is as it was before the inhibitor came. Further bonds, cross-links and reactions of a molecule's leftover ligands are left out, and only a few sorts of loss were searched. A form that has given off a by-product is assumed not to return, though on a hydroxylated oxide it might, by taking a neighbouring OH's proton.", "the_inhibitor's_fate": {"H-terminated Si(110)": {"r²SCAN+rVV10": ["reacts too slowly to stay", "reacts too slowly to stay", "reacts too slowly to stay"], "rev-vdW-DF2": ["reacts too slowly to stay", "reacts too slowly to stay", "reacts too slowly to stay"], "optB88-vdW": ["reacts too slowly to stay", "reacts too slowly to stay", "reacts too slowly to stay"], "HSE06-D3(BJ)": ["reacts too slowly to stay", "reacts too slowly to stay", "reacts too slowly to stay"], "ωB97M-V": ["reacts too slowly to stay", "reacts too slowly to stay", "reacts too slowly to stay"]}, "SiO₂": {"r²SCAN+rVV10": ["stays", "stays", "is thinned by heat"], "rev-vdW-DF2": ["stays", "stays", "is thinned by heat"], "optB88-vdW": ["stays", "stays", "is thinned by heat"], "HSE06-D3(BJ)": ["stays", "stays", "is thinned by heat"], "ωB97M-V": ["stays", "stays", "is thinned by heat"]}}, "log10_of_the_precursor's_uptake_on_H-terminated Si(110)_over_that_on_SiO₂": {"without the inhibitor": {"r²SCAN+rVV10": ["-26.1 to -17.4", "-21.9 to -14.9", "-19.0 to -13.1"], "rev-vdW-DF2": ["-25.7 to -16.9", "-21.2 to -14.1", "-17.8 to -11.8"], "optB88-vdW": ["-24.9 to -15.8", "-20.9 to -13.6", "-18.2 to -12.0"], "HSE06-D3(BJ)": ["-22.7 to -14.6", "-19.2 to -12.6", "-16.7 to -11.2"], "ωB97M-V": ["-26.3 to -17.8", "-22.1 to -15.2", "-19.1 to -13.4"], "spread": [3.6, 2.4]}}, "at_250_C": {"the inhibitor": "By r²SCAN+rVV10, on H-terminated Si(110) the inhibitor reacts too slowly to stay, and on SiO₂ it stays. On SiO₂ the inhibitor's own barrier is rough, as its top is no saddle. On SiO₂ heat removes a better-held molecule of the layer in very roughly 10^1 s (C₃H₉OSi* + H* → C₃H₁₀OSi, +2.2 eV), but that uses up the acidic H, and so only thins it. What that leaves can differ from the calculated gap. On SiO₂ one more molecule would still lower the free energy, by about 0.5 eV. On SiO₂ our full layer is denser than most measured trimethylsilyl layers on silica, so a real one may block far less.", "without the inhibitor": "By r²SCAN+rVV10, on H-terminated Si(110) the precursor is taken up by reacting (Si–H* + HfCl₄ → Si–HfCl₃* + HCl), at under 10^-10 s⁻¹. On SiO₂ the precursor is taken up by reacting (O–H* + HfCl₄ → O–HfCl₃* + HCl), at about 10^4 s⁻¹. Its calculated uptake is at least tenfold faster on SiO₂ by all 5 methods."}}, "run_times": {"about": "Measured hours of all the calculations that this pair draws on, most of which other records share. A card is a GPU.", "programs": ["dft", "dft", "PET-MAD-S 1.6.0", "simple-dftd3 1.7"], "r²SCAN+rVV10": {"core_hours": 367.98}, "rev-vdW-DF2": {"core_hours": 19.85}, "optB88-vdW": {"core_hours": 20.66}, "HSE06-D3(BJ)": {"core_hours": 67.92, "card_hours": 0.2}, "ωB97M-V": {"core_hours": 311.41, "card_hours": 0.4}, "searches, and other runs": {"core_hours": 303.6, "card_hours": 0.23}}}